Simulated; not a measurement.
{"film": "amorphous In–Ga–Zn oxide (In:Ga:Zn = 2:1:1)", "defect": "one H in an oxygen vacancy", "method": "Plane-wave PAW DFT in VASP 6.6.1, with the potentials In_d, Ga_d_GW, Zn, O and H, at 450 eV, in a periodic amorphous cell of about 72 metal atoms, made self-consistent at the one k-point (¼, ¼, ¼). Each run begins with a rough one in PBEsol, which in a charged cell gives a BRMIX warning, as it starts from neutral atoms. Every run is a single point at a structure that r²SCAN relaxed in our DFT code, in a cell that a learned potential had quenched. A defect's structure is a minimum from a search about one site. It needn't be the lowest there, nor its charge the stable one. The cell has one defect for about 100 O, and a uniform background cancels any charge. Its O are matched to the perfect film's by the least movement, which also names any vacant site, and a distance from the defect is from the nearest of that site and its H. r²SCAN and LAK are meta-GGAs, and HSE06 is a screened hybrid. A quadrupole coupling, as NMR sees it, is C_Q = eQV_zz/h, where V_zz is the largest principal value in size of the electric field gradient at the nucleus, with the atoms at rest and no spin. η is that tensor's asymmetry, from 0 to 1, and near 1 the sign of C_Q means little. Q is 2.85783 for ²H, −25.58 for ¹⁷O, 772 for ¹¹⁵In, 107 for ⁷¹Ga and 122 for ⁶⁷Zn, in mb (Pyykkö, Mol. Phys. 116, 1328, 2018), the last good to 8%. The cores are frozen, so their polarisation is left out. The atoms described are any H, any hydroxyl's O, the nearest metal to any H on metal and, where electrons are trapped, the nearby metal or pair of metals whose spheres gain most s electrons in r²SCAN. Beside an H, those must also match the metals that hold the electrons in our DFT code. If that leaves no O or no metal, the most changed one is added, which is that within 4 Å whose 1s level the defect moves most, up or down. In, Ga and Zn count as bonded to O within 2.65, 2.35 and 2.5 Å, and to H within 2.45, 2.2 and 2.25, and H to O within 1.3.", "film's_making": "The film is modelled by 8 cubic, periodic and stoichiometric cells of 171 atoms, with no surface and no hydrogen of their own. A learned potential cooled each from a melt, at 10 K/ps from 1,900 to 700 K, at no pressure. r²SCAN relaxed the cells to zero pressure, though a cube keeps a shear stress of about 1 GPa, and aged them: it put a vacancy (neutral, and +2) or a proton at each O, or a hydride beside each metal atom, relaxed, undid that and relaxed again, and kept any form that was over 0.04 eV lower with no O–O or metal–metal bond. A wider search can still find lower ones. A sputtered or ALD film isn't made so, and its structure may differ.", "known_errors": "Against PySCF's r²SCAN with all electrons in 11 small molecules, the gradients at In, Ga and Zn were on average 10 to 12% too small with the usual potentials, and 2 to 4% with semicore ones, which free the next s and p shells. With either they were about 4% too small at O, and 3% too large at H. In four cells of amorphous InGaZnO₄, semicore potentials raised In's by 10%, Ga's by 9% and Zn's by 4%. No value here is corrected for that. In five defects' cells with the usual potentials, a cutoff of 600 eV or four k-points moved an element's in r²SCAN by under 1% on average. No larger cell was tried, and no second code has repeated a film.", "lab_check": "Against seven measured couplings of Zn, Ga and O in crystalline oxides and hydroxides, r²SCAN's median miss was 20%, which misses our bar of 15%, LAK's 20% and HSE06's 18%. r²SCAN's were 20 to 26% too small at three Ga, 43% at the one Zn, and up to 17% too large at three O. With semicore potentials, which we tried afterwards, its median miss was 18%. We found none at In or H, or in a film.", "series": "Quadrupole couplings: single H atoms in oxygen vacancies in amorphous In–Ga–Zn oxide (In:Ga:Zn = 2:1:1)", "cell": {"name": "cell 3, site 140, from a later search", "atoms_with_no_defect": "In36 Ga18 Zn18 O99", "side_Å": 13.0, "film's_density_g/cm³": 6.1}, "charge": "−1", "hydrogen_is": "H on metal", "metals_about_the_vacant_site_in_the_perfect_film": "GaZn2", "atoms_within_4_Å_of_the_defect_or_described_below,_by_their_numbers_in_this_cell,_xyz_in_Å": "the vacant site: -1.02 -0.06 -1.52; H 170: 0.00 0.00 0.00; Zn 67: -0.34 1.42 -1.61; Ga 38: -1.67 -0.12 -3.03; Zn 60: -1.06 -1.17 0.86; In 21: 0.41 1.14 1.56; Zn 57: 1.47 -0.95 -1.11; O 155: 0.37 -2.37 -0.01; O 143: 1.60 0.95 -1.63; O 109: -1.62 0.49 1.94; O 152: -0.37 2.62 0.09; O 133: 1.38 -0.71 2.31; O 129: -3.40 -1.17 -2.74; O 132: -1.03 -1.61 -4.14; O 79: -2.50 -2.22 0.24; O 142: 2.94 -1.19 0.27; O 151: 2.34 1.80 1.19; O 99: -2.44 1.13 -4.25; Zn 55: -3.93 -1.60 -0.84; O 108: -0.70 3.14 -2.62; Ga 43: 3.28 0.23 1.38; In 5: 1.82 -2.74 1.55; Zn 54: -2.51 -2.83 -3.51; Ga 39: -2.27 2.86 -3.50; Ga 45: -0.50 -3.78 -0.79; O 167: -3.29 2.44 0.32; O 131: 1.99 -2.30 -2.49; Zn 56: 2.75 2.76 -0.37; O 107: -1.81 -3.89 -2.11; In 28: -1.75 3.18 1.65", "about_this_form": ["In r²SCAN this form's highest filled level lies over the conduction edge or within 0.3 eV of it, so in a larger cell the band may take its electrons.", "Its H is bonded as at charge +1, and metals nearby trap the two further electrons. Except in Ga-rich films with no In, such forms nearly always lie over their site's form at +1 in HSE06, even with the Fermi level at the conduction edge."], "nuclei": [{"nucleus": "²H of atom 170", "is": "an H on metal", "neighbours_(and_how_many_O_each_metal_has)": "Zn at 1.80 Å (4 O), In at 1.98 Å (5 O), Zn at 2.07 Å (4 O), Zn at 2.17 Å (3 O); nearest O at 2.40 and 2.47 Å", "C_Q_MHz": {"r²SCAN": -0.025, "LAK": -0.026, "HSE06": -0.026}, "η": {"r²SCAN": 0.13, "LAK": 0.11, "HSE06": 0.14}}, {"nucleus": "¹⁷O of atom 109", "is": "the most changed O within 4 Å", "neighbours_(and_how_many_O_each_metal_has)": "Zn at 2.05 Å (4 O), In at 2.16 Å (5 O), In at 2.16 Å (5 O), In at 2.38 Å (6 O)", "from_the_defect_Å": 2.57, "in_the_perfect_film": "Zn at 1.95 Å (4 O), In at 2.09 Å (5 O), In at 2.16 Å (4 O)", "moved_from_there_Å": 0.35, "in_the_perfect_film_in_r²SCAN": {"C_Q_MHz": 2.13, "η": 0.18}, "C_Q_MHz": {"r²SCAN": -1.06, "LAK": -1.05, "HSE06": -1.17}, "η": {"r²SCAN": 0.68, "LAK": 0.55, "HSE06": 0.78}}, {"nucleus": "⁶⁷Zn of atom 60", "is": "the nearest metal to an H on metal", "neighbours": "O at 1.88, 2.05, 2.07 and 2.41 Å; H at 1.80 Å; nearest metal In at 2.83 Å", "from_the_defect_Å": 1.8, "in_the_perfect_film": "O at 1.88, 1.95, 1.98 and 2.06 Å; nearest metal Zn at 3.06 Å", "moved_from_there_Å": 0.68, "in_the_perfect_film_in_r²SCAN": {"C_Q_MHz": 20.1, "η": 0.56}, "C_Q_MHz": {"r²SCAN": 31.9, "LAK": 32.6, "HSE06": 32.5}, "η": {"r²SCAN": 0.44, "LAK": 0.44, "HSE06": 0.46}}, {"nucleus": "⁷¹Ga of atom 38", "is": "a metal with a share of the trapped electrons", "neighbours": "O at 1.91, 1.96 and 2.05 Å; nearest metal Zn at 2.49 Å", "from_the_defect_Å": 1.65, "in_the_perfect_film": "O at 1.81, 1.83, 1.88 and 1.94 Å; nearest metal Zn at 2.76 Å", "moved_from_there_Å": 0.26, "s_electrons_gained_in_r²SCAN": 0.17, "in_the_perfect_film_in_r²SCAN": {"C_Q_MHz": 19.7, "η": 0.54}, "C_Q_MHz": {"r²SCAN": -26.9, "LAK": -28.3, "HSE06": -28.3}, "η": {"r²SCAN": 0.86, "LAK": 0.82, "HSE06": 0.84}}], "other_atoms_within_4_Å": {"columns": "the atom (and its neighbours), its distance from the defect in Å, C_Q in MHz in the perfect film in r²SCAN, the same here in r²SCAN, LAK and HSE06, and η here in r²SCAN", "rows": ["Zn 67 (3 O and 1 H, was 4 O) 1.64 -17.2 14.4 15.0 15.3 0.15", "In 21 (5 O and 1 H, was 5 O) 1.98 292 197 194 205 0.65", "Zn 57 (4 O and 1 H, was 4 O) 2.07 -19.6 16.7 17.1 16.9 0.97", "O 155 (InGaZn2) 2.40 2.90 -2.68 -2.61 -2.86 0.64", "O 143 (GaZn3) 2.47 4.35 4.04 3.77 4.16 0.76", "O 152 (In3Zn) 2.65 4.27 3.85 3.57 4.08 0.19", "O 133 (In2GaZn) 2.78 -3.67 -3.66 -3.52 -3.84 0.92", "O 129 (Ga2Zn2) 2.90 -2.09 -2.17 -2.06 -2.29 0.76", "O 132 (InGaZn2) 3.04 -2.48 2.13 2.00 2.29 0.41", "O 79 (InZn2) 3.15 4.09 3.93 3.69 4.13 0.46", "O 142 (In2GaZn) 3.18 2.28 2.63 2.52 2.66 0.42", "O 151 (InGaZn) 3.18 4.45 4.29 4.03 4.45 0.43", "O 99 (InGa2) 3.31 5.69 5.06 4.68 5.29 0.21", "Zn 55 (4 O) 3.36 -11.4 -9.6 -9.8 -10.1 0.65", "O 108 (InGaZn) 3.40 -3.55 -3.16 -2.96 -3.43 0.40", "Ga 43 (5 O) 3.56 13.9 15.5 15.6 16.0 0.34", "In 5 (6 O) 3.64 -109 -116 -115 -123 0.63", "Zn 54 (4 O) 3.72 20.9 17.6 17.9 17.9 0.55", "Ga 39 (4 O) 3.74 8.2 -9.0 -9.2 -9.6 0.46", "Ga 45 (4 O) 3.82 -10.0 -12.5 -12.7 -13.1 0.77", "O 167 (In2Ga) 3.85 4.91 4.95 4.54 5.19 0.77", "O 131 (In2Zn2) 3.87 2.20 2.01 1.95 2.01 0.83", "Zn 56 (5 O) 3.92 -23.7 -24.7 -25.1 -25.6 0.57", "O 107 (InGaZn) 3.95 5.13 5.11 4.82 5.30 0.25", "In 28 (5 O) 3.99 -227 -154 -152 -162 0.60"]}, "run_times": ["r²SCAN ground state, with core levels and field gradients, in VASP, 2 runs (171 atoms): 623 to 777 s each on 16 vCPUs (AMD EPYC, Intel Xeon).", "LAK ground state, with core levels and field gradients, in VASP (171 atoms): 860 s on 16 vCPUs (AMD EPYC).", "HSE06 ground state, with core levels and field gradients, in VASP (171 atoms): 3,956 s on 16 vCPUs (AMD EPYC)."]}